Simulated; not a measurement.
{"formula": "C4HClN2S2", "space_group": "P2_1/c", "property": "electric field gradients and quadrupole couplings", "method": {"name": "r²SCAN+rVV10", "program": "dft", "known_error": "In our tests on 74 crystals, 83 quadrupole couplings of various elements lay typically 10% from the measured ones, and within 25% four times in five, though small ones can be far off."}, "notes": ["The gradients are for atoms at rest. Vzz is the tensor's principal value of largest size. A coupling is the size of eQVzz/h, for the isotope's tabulated quadrupole moment Q (Stone, IAEA, INDC(NDS)-0833, 2021). A site's number counts its element's sites in the structure's order.", "Our tests had no ²H, and no ¹⁴N in a molecule. Where water or a CH₃, NH₃ or NH₄ group turns, a measured coupling is an average, and can be far smaller."], "caution": "Some of these results are doubtful; see the notes after them.", "structure": {"cell": {"a": 7.537, "b": 11.092, "c": 7.941, "beta": 106.38}, "sites": [["C", "4e", 0.0788, 0.2111, 0.3482], ["C", "4e", 0.1747, 0.0776, 0.9428], ["C", "4e", 0.1992, 0.1999, 0.9561], ["C", "4e", 0.2982, 0.0023, 0.0605], ["H", "4e", 0.062, 0.0382, 0.8414], ["N", "4e", 0.1089, 0.0974, 0.375], ["N", "4e", 0.4041, 0.5552, 0.664], ["S", "4e", 0.2869, 0.0592, 0.5357], ["S", "4e", 0.3816, 0.2333, 0.6121], ["Cl", "4e", 0.1121, 0.7429, 0.8149]], "relaxed_in": "r²SCAN+rVV10", "starting_structure": "a measured one from the Crystallography Open Database"}, "values": {"sites": {"C1": {"Vzz_1e21_V_per_m2": 1.82, "asymmetry": 0.78}, "C2": {"Vzz_1e21_V_per_m2": 1.13, "asymmetry": 0.63}, "C3": {"Vzz_1e21_V_per_m2": -2.19, "asymmetry": 0.26}, "C4": {"Vzz_1e21_V_per_m2": -3.73, "asymmetry": 0.17}, "H": {"Vzz_1e21_V_per_m2": 2.77, "asymmetry": 0.12, "isotope": "2H", "quadrupole_coupling_size_MHz": 0.191, "highest_NQR_line_MHz": 0.149}, "N1": {"Vzz_1e21_V_per_m2": -7.88, "asymmetry": 0.23, "isotope": "14N", "quadrupole_coupling_size_MHz": 3.9, "highest_NQR_line_MHz": 3.14}, "N2": {"Vzz_1e21_V_per_m2": -6.81, "asymmetry": 0.37, "isotope": "14N", "quadrupole_coupling_size_MHz": 3.37, "highest_NQR_line_MHz": 2.84}, "S1": {"Vzz_1e21_V_per_m2": -26.8, "asymmetry": 0.9, "isotope": "33S", "quadrupole_coupling_size_MHz": 45.0, "highest_NQR_line_MHz": 25.3}, "S2": {"Vzz_1e21_V_per_m2": -20.7, "asymmetry": 0.88, "isotope": "33S", "quadrupole_coupling_size_MHz": 34.8, "highest_NQR_line_MHz": 19.5}, "Cl": {"Vzz_1e21_V_per_m2": 36.2, "asymmetry": 0.15, "Vzz_axis": "towards a neighbouring C", "isotope": "35Cl", "quadrupole_coupling_size_MHz": 71.4, "highest_NQR_line_MHz": 35.8}}}, "ground_state": {"method": "r²SCAN+rVV10", "program": "dft", "energy_above_hull_meV_per_atom": 377, "magnetic_order": "none"}, "notes_on_the_results": {"notes": ["Among the atoms of Cl, Vzz lies along 2 different directions.", "By Löwdin's projections, Cl's p orbital along the axis of Vzz holds 1.25 electrons, and the two across it 1.92 each on average. These counts move charge from anions to cations, so they compare only between sites with like neighbours, and to about 0.03 electron. In our tests such counts followed large changes of a gradient, but not always those of about 10%.", "Where the asymmetry is near 1, Vzz's sign and axis say little.", "The remaining notes are on the crystal's structure and ground state.", "In our tests on crystals of molecules, so narrow a gap in r²SCAN+rVV10 was typically 25 to 40% narrower than HSE06's, which may itself be too narrow."]}, "run_times": {"this_property": ["r²SCAN+rVV10 single point with electric field gradients (40 atoms, 60 k-points): 20 s on 16 vCPUs (AMD EPYC).", "r²SCAN+rVV10 single point (40 atoms, 60 k-points): 30 s on 16 vCPUs (AMD EPYC).", "Together these used 13 vCPU-minutes."]}}